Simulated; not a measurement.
{"formula": "BaSnS3", "space_group": "Pnma", "property": "point defect", "of": {"defect": "Ba vacancy"}, "method": {"name": "HSE06 supercell at one k-point, with the atoms held where r²SCAN+rVV10 left them after a search in PBEsol, and corrected for its size", "program": "VASP 6.6.1, with our DFT code for the band gap and the permittivities, and pydefect 0.10.1 for the correction"}, "notes": ["Charges from +4 to −2 were calculated, in a supercell of 80 atoms whose images lie 11.6 Å apart. There, at one mean-value k-point, away from Γ, VASP relaxed 44 defect structures with PBEsol, and then, with r²SCAN+rVV10, the best at each charge that the defect held. A relaxation stops, often at its first step in the second functional, once it is predicted to gain under 4 meV more in the first or 8 meV in the second, and that gain is counted. One that runs out of steps may have up to 50 meV left. The size correction (after Kumagai and Oba) uses a static permittivity of 12 to 20 by axis.", "VASP then ran HSE06 on seven of the defect's structures and on the perfect cell, with the atoms held. Those are the states that were stable in r²SCAN or might become so, and the hybrid hasn't tested any other charge. The valence-band top is the perfect cell's highest level, moved by r²SCAN's step from its k-point to the true top, and the gap of 1.7 eV is HSE06's by our DFT code. These values leave out spin–orbit coupling, which hardly changes the ground state's gap.", "At a charge of 0 or above, the vacancy's holes can bond the anions around it in many ways. So further starting structures brought those anions together, or moved one towards the empty site. The most promising new structures, if any, were also relaxed in r²SCAN+rVV10, and count where it finds them clearly lower. A still lower one isn't ruled out.", "Only the nearest neighbours are listed, so longer bonds may be left out.", "The remaining notes are on the crystal's structure and ground state.", "The gap in r²SCAN+rVV10 is typically 20 to 30% too narrow, by our tests."], "values": {"host_band_gap_eV": 1.69, "stable_charges": null, "transition_levels": [{"charges": "+4/+2", "above_valence_band_eV": null, "below_conduction_band_eV": null}, {"charges": "+2/0", "above_valence_band_eV": 0.72, "below_conduction_band_eV": 0.97}, {"charges": "0/-2", "above_valence_band_eV": 1.1, "below_conduction_band_eV": 0.59}]}, "structure": {"cell": {"a": 8.533, "b": 3.933, "c": 14.56}, "sites": [["Ba", "4c", 0.0775, 0.25, 0.174], ["Sn", "4c", 0.3322, 0.25, 0.9427], ["S", "4c", 0.21, 0.25, 0.7903], ["S", "4c", 0.3387, 0.25, 0.5025], ["S", "4c", 0.4719, 0.25, 0.1011]], "relaxed_in": "r²SCAN+rVV10", "starting_structure": "a calculated one from the Materials Project"}, "ground_state": {"method": "r²SCAN+rVV10", "program": "our DFT code", "energy_above_hull_meV_per_atom": 0, "magnetic_order": "none"}, "notes_on_the_results": {"notes": ["As the Fermi level rises through the gap, the defect's charge seems to go from +4 to +2, then 0, then −2. (+4/+2) isn't settled: at a charge of +3, its electron might trap itself in so polar a crystal, and no distortion that would trap it was calculated. Whatever that state's energy, the charges +4 and +2 cross 0.43 eV above the valence-band top and 1.25 eV below the conduction-band bottom. The charge of +2 may not be stable at all, since the state at a charge of +3 may lie lower. (+2/0) lies 0.72 eV above the valence-band top and 0.97 eV below the conduction-band bottom. It takes more than one electron at once (negative U), and there the charge +1 lies 0.81 eV higher. (0/−2) lies 1.10 eV above the valence-band top and 0.59 eV below the conduction-band bottom. It takes more than one electron at once (negative U), and there the charge −1 lies 0.58 eV higher.", "Counting from the valence-band top, the study from r²SCAN+rVV10's energies, in the same gap, has (+4/+2) unsettled at 0.33 eV; (+2/0) at 0.67 eV; (0/−2) at 0.98 eV.", "At a charge of −2, its 9 nearest S (at first 3.17 to 3.53 Å away) move about 0.05 Å outwards. At a charge of 0, its 9 nearest S (at first 3.17 to 3.53 Å away) move by up to 0.1 Å outwards and 0.6 Å inwards, and two S have formed a bond of 2.10 Å. At a charge of +2, one S atom nearby moves 2.5 Å towards the site, and then has 2 S at 2.08 Å. At a charge of +4, one S atom nearby moves 2.6 Å towards the site, and then has 2 S at 2.07 Å, and 5 atoms have between them formed 3 S–S bonds of 2.07 Å."], "on_the_method": {"known_error": "This sort of defect wasn't checked systematically, but donors' levels deeper than 0.1 eV were 0.3 eV from measured ones on average, and anion vacancies' 0.5 eV."}}, "run_times": {"this_property": ["Our DFT code, r²SCAN single point, 2 runs (20 atoms): 16 s (20 k-points) and 21 s (84 k-points) on 4 vCPUs (AMD EPYC).", "Our DFT code, r²SCAN single point with band energies, 2 runs (20 atoms, 20 k-points): 7 s (bands at 25 k-points) and 12 s (bands at 46 k-points) on 16 vCPUs (AMD EPYC).", "Our DFT code, r²SCAN single point with band energies (20 atoms, 20 k-points, bands at 7 k-points): 9 s on 4 vCPUs (AMD EPYC).", "Our DFT code, HSE06 single point with band energies (20 atoms, 32 k-points, bands at 4 k-points): 2.7 min on 32 vCPUs (AMD EPYC).", "Our DFT code, r²SCAN single point with band energies (20 atoms, 42 k-points, bands at 4 k-points): 19 s on 4 vCPUs (AMD EPYC).", "Our DFT code, r²SCAN DFPT Γ-point phonons, permittivity and Born charges with their ground state (20 atoms, 48 k-points, further k-points of its own for the field's response): 87 s on 16 vCPUs (AMD EPYC).", "pydefect, finite-size charge corrections, 48 runs: 2 to 8 s each on 4 vCPUs (AMD EPYC), summing to 2.2 min.", "Its runs, timed or not, include those on the perfect crystal, and the semilocal search for the defect's structures."]}}